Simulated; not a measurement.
{"formula": "Cu2Sn", "space_group": "Fd-3m", "property": "relaxed structure and formation energy", "method": {"name": "r²SCAN", "program": "dft", "known_error": "On alloys and other crystals with few anions or none in our tests, it missed measured formation enthalpies by 0.05 eV per atom and volumes by 1.5% on average. Its competing phases and elements may have used any of our builds. Put on one zero, their energies agreed within 0.13 meV per atom in nine of ten, but about one magnetic run in fifty ended in another state."}, "notes": ["A learned potential took the relaxation's first steps, and DFT finished it. No distortion of lower symmetry was looked for, except any that an order of spins or orbitals brings, so the crystal may be unstable against one.", "The values with spin–orbit coupling rest on a further run, with no atom moved. All the others leave it out.", "The hull is built from a list of measured and predicted phases of these elements, in the same method. Most of those were relaxed by a learned potential and then loosely by DFT, which in a few left the potential's cell as it was.", "In our tests the cohesive energies of 22 transition metals missed by 0.4 eV per atom on average, and a compound carries its elements' errors in proportion.", "The states at the Fermi level are averaged over about 0.1 eV.", "The formation energy is relative to fcc Cu and grey Sn.", "r²SCAN puts grey tin, the reference for Sn, about 0.1 eV per atom too far below white tin, the metal (against the real difference in Mehl et al., arXiv:2010.07168). So a metal's formation energy can be about 0.1 eV too high for each Sn atom, as our fit to measured intermetallics also finds, with a wide scatter. That changes its energy above the hull only where elemental Sn is a competing phase."], "structure": {"origin_choice": 2, "cell": {"a": 7.168}, "sites": [["Cu", "16c", 0, 0, 0], ["Sn", "8b", 0.375, 0.375, 0.375]], "relaxed_in": "r²SCAN", "before_relaxation": {"source": "a calculated one from the Open Quantum Materials Database", "space_group": "Fd-3m", "origin_choice": 2, "cell": {"a": 7.215}, "sites": [["Cu", "16c", 0, 0, 0], ["Sn", "8b", 0.375, 0.375, 0.375]]}}, "values": {"formation_energy_eV_per_atom": 0.109, "energy_above_hull_meV_per_atom": 109, "cohesive_energy_eV_per_atom": 3.57, "band_gap_eV": 0.0, "states_at_fermi_level_per_eV_per_atom": 0.32, "unenhanced_sommerfeld_coefficient_mJ_per_K2_per_mol_of_atoms": 0.76, "density_g_per_cm3": 8.87, "volume_Å3_per_atom": 15.35, "magnetic_order": "none", "formation_energy_with_spin_orbit_eV_per_atom": 0.113, "band_gap_with_spin_orbit_eV": 0.0, "states_at_fermi_level_with_spin_orbit_per_eV_per_atom": 0.33, "dimensions_of_bonding": 3, "is_polar": false, "nearest_neighbours_Å": {"Cu–Cu": 2.53, "Cu–Sn": 2.97}, "neighbours": {"Cu": "6 Cu at 2.53 Å and 6 Sn at 2.97 Å [icosahedron]", "Sn": "12 Cu at 2.97 Å and 4 Sn at 3.10 Å"}, "lowest_mixture_of_other_formulas": [{"formula": "Cu", "share_of_atoms": 0.667}, {"formula": "Sn", "share_of_atoms": 0.333}], "energy_above_that_mixture_meV_per_atom": 109}, "notes_on_the_results": {"notes": ["Another structure of this formula, one from Alexandria in space group P4/nmm, lies 69 meV per atom below the crystal. That structure has a formation energy of 0.040 eV per atom and 15.7 Å³ per atom, and is listed with 6 atoms in its primitive cell. On its own mesh of k-points, that structure's gap is zero in r²SCAN.", "No lower state came from starting with parallel spins."]}, "run_times": {"relaxation_and_ground_state": ["The learned potential PET-MAD, first guess at the structure, which DFT may not use (6 atoms): 13 s on 4 vCPUs (AMD EPYC).", "r²SCAN single point, 5 runs (6 atoms): from 6 s (7×7×7 k-mesh, light settings) to 11 s (1,024 k-points) on 4 vCPUs (Intel Xeon), summing to 39 s.", "r²SCAN relaxation, 2 runs (6 atoms, 4 steps): 9 s (6×6×6 k-mesh) and 9 s (432 k-points) on 4 vCPUs (Intel Xeon).", "r²SCAN single point with band energies (6 atoms, 8×8×8 k-mesh, bands at 96 k-points): 15 s on 4 vCPUs (Intel Xeon).", "r²SCAN single point with density of states (6 atoms, 6×6×6 k-mesh, 12×12×12 k-mesh for the density of states): 11 s on 4 vCPUs (Intel Xeon).", "r²SCAN+SOC single point with density of states (6 atoms, 6×6×6 k-mesh, 12×12×12 k-mesh for the density of states): 6 s on 16 vCPUs (AMD EPYC).", "Together these used 8.0 vCPU-minutes."]}}